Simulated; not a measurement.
{"formula": "Sr2PtAu3Zn4", "space_group": "P-4m2", "property": "Mössbauer parameters", "of": {"nucleus": "197Au"}, "method": {"name": "r²SCAN", "program": "dft", "known_error": "Those of linear gold(I) were 11 to 38% too small, and those of square-planar gold(III) up to 1.9 mm/s off, most of all where the measured one is near zero."}, "notes": ["Spin–orbit coupling is left out, which can move the gradients at and beside Pt and Au. In our tests it moved some heavy elements' by next to nothing, and Bi's in Bi₂Se₃ by over half.", "The line was fitted to shifts from −1.47 to +2.45 mm/s, so one outside that range may be further off."], "structure": {"cell": {"a": 4.532, "c": 10.142}, "sites": [["Sr", "2g", 0, 0.5, 0.2406], ["Pt", "1a", 0, 0, 0], ["Au", "1b", 0.5, 0.5, 0], ["Au", "2g", 0, 0.5, 0.6282], ["Zn", "1c", 0.5, 0.5, 0.5], ["Zn", "1d", 0, 0, 0.5], ["Zn", "2g", 0, 0.5, 0.8811]], "relaxed_in": "r²SCAN", "starting_structure": "a calculated one from the Alexandria database"}, "values": {"sites": {"Au1": {"isomer_shift_mm_per_s": null, "quadrupole_splitting_mm_per_s": 2.57, "Vzz_1e21_V_per_m2": 24.2, "asymmetry": 0, "Vzz_axis": "along c"}, "Au2": {"isomer_shift_mm_per_s": null, "quadrupole_splitting_mm_per_s": -0.85, "Vzz_1e21_V_per_m2": -7.98, "asymmetry": 0.13, "Vzz_axis": "along c (towards a neighbouring Zn)"}}}, "ground_state": {"method": "r²SCAN", "program": "dft", "energy_above_hull_meV_per_atom": 31, "magnetic_order": "none"}, "notes_on_the_results": {"notes": ["The parameters are for atoms at rest. Velocities are for the γ ray of 77.3 keV. The splitting has the sign of eQVzz, for the ground level's tabulated quadrupole moment Q of +547 mb (Stone, IAEA, INDC(NDS)-0833, 2021). A site's number counts its element's sites in the structure's order.", "At Au1 the isomer shift comes out as +4.32 mm/s.", "At Au2 the isomer shift comes out as +5.30 mm/s.", "By Löwdin's projections in the DFT code, Au1's d orbitals hold 9.75 electrons, and dxy + dx²−y² − (dxz + dyz)/2 − dz² is 0.00, with z along the axis of Vzz; Au2's d orbitals hold 9.76 electrons, and dxy + dx²−y² − (dxz + dyz)/2 − dz² is 0.00, with z along the axis of Vzz. These counts move charge from anions to cations, so they compare only between sites with like neighbours, and to about 0.03 electron. A positive imbalance makes Vzz more positive, but uneven p orbitals, which aren't counted, often outweigh it.", "The isomer shift is against a source in Pt, from the density at the nucleus by a straight line that is fitted to the measured shifts of 12 sites. It misses those by nearly a fifth of their range, so the shift isn't given as a value."]}, "run_times": {"this_property": ["r²SCAN single point with electric field gradients (10 atoms, 1,960 k-points): 3.5 min on 4 vCPUs (Intel Xeon).", "r²SCAN single point with electric field gradients on a coarser k-mesh as a check (10 atoms, 968 k-points): 1.8 min on 4 vCPUs (Intel Xeon).", "r²SCAN single point (10 atoms, 432 k-points): 42 s on 4 vCPUs (AMD EPYC).", "Together these used 24 vCPU-minutes."]}}